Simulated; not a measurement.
{"formula": "C2H3MnN9O", "space_group": "P2_1/c", "property": "effective masses", "method": {"name": "r²SCAN+rVV10 without spin–orbit coupling or phonons, as the bare bands' conductivity masses, averaged over each edge's carriers at 300 K", "program": "The DFT code and BoltzTraP2 26.3.1"}, "notes": ["A carrier's mass is the harmonic mean over directions.", "The distance to the next band is the least at one k-point, among the states within 0.1 eV of the edge.", "The moments are held in their order, which a real crystal may have lost at 300 K. Another order, even of nearly the same energy, can halve or double a heavy mass.", "Values are capped at 50 mₑ. A heavier mass is only rough, and the interpolation's noise can make it far too light.", "Coordinates of k are in the reciprocal axes of the conventional cell.", "The remaining notes are on the crystal's structure and ground state.", "Without a U, the gap in r²SCAN+rVV10 of a compound with moments on an open d shell can be several times too narrow.", "r²SCAN+rVV10 can choose the wrong magnetic order, or give one to a crystal that really has none."], "caution": "Some of these results are doubtful; see the notes after them.", "structure": {"cell": {"a": 6.246, "b": 9.622, "c": 11.51, "beta": 115.73}, "sites": [["Mn", "4e", 0.1645, 0.1639, 0.1299], ["C", "4e", 0.1598, 0.5576, 0.9373], ["C", "4e", 0.3157, 0.725, 0.1092], ["O", "4e", 0.3335, 0.1828, 0.0006], ["N", "4e", 0.0113, 0.1334, 0.6532], ["N", "4e", 0.028, 0.0621, 0.2664], ["N", "4e", 0.0886, 0.0543, 0.7601], ["N", "4e", 0.1805, 0.6653, 0.5505], ["N", "4e", 0.1874, 0.0643, 0.3907], ["N", "4e", 0.2907, 0.5937, 0.0626], ["N", "4e", 0.272, 0.5615, 0.6366], ["N", "4e", 0.4484, 0.6064, 0.7396], ["N", "4e", 0.4855, 0.7412, 0.7258], ["H", "4e", 0.264, 0.1231, 0.9235], ["H", "4e", 0.3008, 0.2223, 0.4632], ["H", "4e", 0.3933, 0.5178, 0.1253]], "relaxed_in": "r²SCAN+rVV10", "starting_structure": "a measured one from the Crystallography Open Database"}, "values": {"electron_mass_mₑ": 8.0, "electron_masses_by_direction_mₑ": {"at 7° from a": 5.2, "along b": 8.6, "at 7° from the normal to the ab plane": 15}, "electron_density_of_states_mass_mₑ": 6.6, "effective_density_of_conduction_states_at_300_K_per_cm3": 4.3e+20, "conduction_bottom_at": "Γ", "distance_to_the_next_conduction_band_of_its_spin_eV": 0.01, "hole_mass_mₑ": "over 50", "hole_masses_by_direction_mₑ": {"along b": "over 50", "at 22° from the normal to the bc plane": "over 50", "along [10−1]": "over 50"}, "hole_density_of_states_mass_mₑ": 21, "effective_density_of_valence_states_at_300_K_per_cm3": 2.4e+21, "valence_top_at": "near k = (0.3, 0.17, 0.09)", "distance_to_the_next_valence_band_of_its_spin_eV": 0.06}, "ground_state": {"method": "r²SCAN+rVV10", "program": "dft", "energy_above_hull_meV_per_atom": 230, "magnetic_order": "antiferromagnetic"}, "notes_on_the_results": {"notes": ["Holes, whose edge lies at a point near k = (0.3, 0.17, 0.09): 140 mₑ along b, 160 at 22° from the normal to the bc plane and 570 along [10−1], with a harmonic mean of 200. Their density-of-states mass, with all bands and valleys, is 20.7 mₑ. At the edge's own wavevector, the next band of its spin lies 0.10 eV lower. Among the states within 0.1 eV of the edge, that vertical distance falls to about 0.06 eV.", "HSE06 puts the valence top at Γ, so the holes' masses may differ from these.", "The remaining notes are on the crystal's structure and ground state.", "Its volume ends 5% smaller than in the measured structure from which it began."], "on_the_method": {"known_error": "We have no test on magnets or on bands as narrow as its electrons' and holes', whose masses depend strongly on the functional, and whose real carriers often hop as small polarons."}}, "run_times": {"this_property": ["r²SCAN+rVV10 single point with band energies, 6 runs (64 atoms, 60 k-points, spin-polarised): from 34 s (bands at 7 k-points) to 3.0 min (bands at 320 k-points) on 16 vCPUs (AMD EPYC), summing to 10 min.", "BoltzTraP2, band interpolation and Boltzmann transport (64 atoms, 18 bands, 312 irreducible k-points): 6 s on 4 vCPUs (AMD EPYC).", "Together these used 2.7 vCPU-hours."]}}